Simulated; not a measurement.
{"formula": "Co3PtN", "space_group": "Pm-3m", "property": "band gap", "method": {"name": "HSE06, without phonons or spin–orbit coupling", "program": "dft", "known_error": "In our tests HSE06 left no gap in two magnets that are measured to have one of about 1 eV or more."}, "notes": ["The calculation keeps the crystal's symmetry, so it could miss a gap that needs orbitals or charges to order, or atoms to pair.", "Spin–orbit coupling, which is left out, can open a gap in a partly filled 4d or 5d shell.", "The remaining notes are on the crystal's structure and ground state.", "r²SCAN can give a metal moments that are too large, or that the real one lacks, and can choose the wrong order."], "caution": "Some of these results are doubtful; see the notes after them.", "values": {"band_gap_eV": 0.0}, "structure": {"cell": {"a": 3.791}, "sites": [["Co", "3c", 0, 0.5, 0.5], ["Pt", "1a", 0, 0, 0], ["N", "1b", 0.5, 0.5, 0.5]], "relaxed_in": "r²SCAN", "starting_structure": "a calculated one from the Open Quantum Materials Database"}, "ground_state": {"method": "r²SCAN", "program": "dft", "energy_above_hull_meV_per_atom": 58, "band_gap_eV": 0.0, "band_gap_with_spin_orbit_eV": 0.0, "magnetic_order": "ferromagnetic"}, "notes_on_the_results": {"notes": ["Neither spin has a gap at the Fermi level in HSE06.", "HSE06's state is the lower of two that were found with the d or f orbitals filled differently, by 45 meV per atom."]}, "run_times": {"this_property": ["HSE06 single point with band energies, 2 runs (5 atoms, 256 k-points, bands at 5 k-points, spin-polarised): 18 to 61 s each on 16 vCPUs (AMD EPYC).", "PBEsol+U single point (5 atoms, 54 k-points, spin-polarised): 5 s on 4 vCPUs (AMD EPYC).", "PBEsol+U search for the lowest filling of the orbitals (5 atoms, 54 k-points, spin-polarised, light settings): 3.0 min on 4 vCPUs (AMD EPYC).", "PBEsol+U single point (5 atoms, 54 k-points, spin-polarised): 22 s on 4 vCPUs (AMD EPYC).", "Together these used 35 vCPU-minutes."]}}